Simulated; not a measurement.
{"formula": "V2CrNi6", "space_group": "C2/m", "property": "orbital make-up of the electronic states", "method": {"name": "r²SCAN, with Löwdin's projections of the states", "program": "our DFT code", "known_error": "In our tests on 61 crystals, our DFT code and VASP agreed within 0.05 eV on a centre and 1 point on a share nine times in ten, but another choice of orbitals often changes a share by 10 to 60% of itself, and typically moves a centre by 0.1 eV, or by 0.3 for an early metal's d and 0.7 for a metal's p."}, "notes": ["Our DFT code projects the states on free atoms' orbitals, made orthogonal by Löwdin's method, and our own script averages over energy, so counts and shares are approximate.", "A shell's centre is the mean energy of the middle 80% of its filled states, over all its element's atoms, and its marks are the means around their 10% and 90% points. Its count includes its share of the bonds, so a formally empty shell has one too.", "Energies are from the Fermi level, and states are counted down to −12 eV, or −17 for V 3d and Cr 3d. A shell may have gaps between its marks, so its centre is a mean and needn't be a level. Weight in a distant band can pull a mark far out, and the centre too.", "Densities of states are of both spins, and are converged to about 5%, except beside narrow peaks and in dips. Those at the Fermi level are averaged over about 0.1 eV, so beside a steep edge they take in its tail.", "The rest of the states lies in shells that aren't named, such as most elements' outer s, or in no orbital, as between the atoms. Most metals' empty p shells aren't projected on, so their neighbours' counts and shares take in part of that weight.", "The remaining notes are on the crystal's structure and ground state.", "r²SCAN puts the magnetic metals Cr, Fe and Co too low in energy beside many of their compounds, so one that has been made can seem unstable, most of all where that element is among its competing phases.", "r²SCAN can give a metal moments that are too large, or that the real one lacks, and can choose the wrong order."], "structure": {"cell": {"a": 7.986, "b": 3.521, "c": 7.567, "beta": 108.42}, "sites": [["V", "4i", 0.3212, 0, 0.7628], ["Cr", "2a", 0, 0, 0], ["Ni", "4i", -0.0037, 0, 0.668], ["Ni", "4i", 0.3346, 0, 0.1089], ["Ni", "4i", 0.3347, 0, 0.4426]], "relaxed_in": "r²SCAN", "starting_structure": "a calculated one from the Alexandria database"}, "values": {"filled_shells": {"V 3d": {"electrons_per_atom": 4.0, "centre_eV": -2.37, "lower_mark_eV": -4.5, "upper_mark_eV": -0.4}, "Cr 3d": {"electrons_per_atom": 5.1, "centre_eV": -2.32, "lower_mark_eV": -4.4, "upper_mark_eV": -0.5}, "Ni 3d": {"electrons_per_atom": 8.8, "centre_eV": -2.25, "lower_mark_eV": -4.0, "upper_mark_eV": -0.7}}, "states_at_the_fermi_level_per_eV_per_atom": 0.84, "mean_states_per_eV_per_atom_in_ranges_from_the_fermi_level": {"−1.5 to 0 eV": 1.5, "−0.3 to 0 eV": 1.02, "0 to 0.3 eV": 0.79, "0 to 1.5 eV": 0.97}, "shares_at_the_fermi_level_percent": {"Ni 3d": 51, "V 3d": 28, "Cr 3d": 12, "the rest": 9}, "states_at_the_fermi_level_per_eV_per_atom_of_its_element": {"V 3d": 1.05, "Cr 3d": 0.88, "Ni 3d": 0.65}}, "ground_state": {"method": "r²SCAN", "program": "our DFT code", "energy_above_hull_meV_per_atom": 94, "magnetic_order": "antiferromagnetic"}, "notes_on_the_results": {"notes": ["Within 1.5 eV of the Fermi level the density of states, per eV and atom and averaged over about 0.1 eV, is highest (2.02) at −1.35 eV. Within 1.5 eV of the Fermi level it is lowest (0.71) at +0.30 eV."]}, "run_times": {"this_property": ["Our DFT code, r²SCAN single point with density of states (18 atoms, 250 k-points, 1,539-point k-mesh for the density of states, spin-polarised): 3.2 min on 16 vCPUs (AMD EPYC)."]}}